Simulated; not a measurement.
{"formula": "CuTa4S8", "space_group": "F-43m", "property": "relaxed structure and formation energy", "method": {"name": "r²SCAN", "program": "dft", "known_error": "On compounds other than oxides and halides in our tests, it missed measured formation enthalpies by 0.06 eV per atom and volumes by 1.6% on average. Its competing phases and elements may have used any of our builds. Put on one zero, their energies agreed within 0.13 meV per atom in nine of ten, but about one magnetic run in fifty ended in another state."}, "notes": ["A learned potential took the relaxation's first steps, and DFT finished it. No distortion of lower symmetry was looked for, except any that an order of spins or orbitals brings, so the crystal may be unstable against one.", "The values with spin–orbit coupling rest on a further run, with no atom moved. All the others leave it out.", "The hull is built from a list of measured and predicted phases of these elements, in the same method. Most of those were relaxed by a learned potential and then loosely by DFT, which in a few left the potential's cell as it was.", "In our tests the cohesive energies of 22 transition metals missed by 0.4 eV per atom on average, and a compound carries its elements' errors in proportion.", "The states at the Fermi level are averaged over about 0.1 eV.", "A label such as S1 counts that element's sites, in the structure's order.", "The formation energy is relative to fcc Cu, bcc Ta and orthorhombic S₈."], "caution": "Some of these results are doubtful; see the notes after them.", "structure": {"cell": {"a": 9.914}, "sites": [["Cu", "4a", 0, 0, 0], ["Ta", "16e", 0.3886, 0.3886, 0.3886], ["S", "16e", 0.1312, 0.1312, 0.1312], ["S", "16e", 0.6314, 0.6314, 0.6314]], "relaxed_in": "r²SCAN", "before_relaxation": {"source": "a calculated one from the Alexandria database", "space_group": "F-43m", "cell": {"a": 9.961}, "sites": [["Cu", "4a", 0, 0, 0], ["Ta", "16e", 0.3885, 0.3885, 0.3885], ["S", "16e", 0.1315, 0.1315, 0.1315], ["S", "16e", 0.6315, 0.6315, 0.6315]]}}, "values": {"formation_energy_eV_per_atom": -1.092, "energy_above_hull_meV_per_atom": 56, "cohesive_energy_eV_per_atom": 5.66, "band_gap_eV": 0.0, "states_at_fermi_level_per_eV_per_atom": 0.51, "unenhanced_sommerfeld_coefficient_mJ_per_K2_per_mol_of_atoms": 1.2, "density_g_per_cm3": 7.11, "volume_Å3_per_atom": 18.74, "magnetic_order": "none", "kind_of_order_is_decided_in_this_method": false, "list_of_orders": [{"order": "parallel spins", "energy_meV_per_magnetic_atom": -1.1}, {"order": "no moments", "energy_meV_per_magnetic_atom": 0}], "formation_energy_with_spin_orbit_eV_per_atom": -1.087, "band_gap_with_spin_orbit_eV": 0.0, "states_at_fermi_level_with_spin_orbit_per_eV_per_atom": 0.52, "dimensions_of_bonding": 3, "is_polar": false, "nearest_neighbours_Å": {"Cu–S": 2.25, "Ta–S": 2.42}, "neighbours": {"Cu": "4 S at 2.25 Å [CuS₄ tetrahedron]", "Ta": "6 S (3 at 2.42 and 3 at 2.57 Å) and 3 Ta at 3.13 Å [TaS₆ octahedron, angles 81 to 99°]", "S1": "1 Cu at 2.25 Å and 3 Ta at 2.57 Å", "S2": "3 Ta at 2.42 Å"}, "lowest_mixture_of_other_formulas": [{"formula": "CuTa5S10", "space_group": "P1", "share_of_atoms": 0.615, "formation_energy_eV_per_atom": -1.158, "structure_is_from": "our own calculations"}, {"formula": "CuTa3S6", "space_group": "Cmc2_1", "share_of_atoms": 0.385, "formation_energy_eV_per_atom": -1.131, "structure_is_from": "our own calculations"}], "energy_above_that_mixture_meV_per_atom": 56}, "notes_on_the_results": {"notes": ["Through its 4 S, Cu shares corners with 12 Ta. Through its 6 S, Ta shares edges with 6 Ta, and corners with 3 Cu.", "Another structure of this formula, one built by analogy with a form of AgTa₄S₈, in space group P-1, lies 56 meV per atom below the crystal. That structure has a formation energy of −1.147 eV per atom and 19.1 Å³ per atom, and is listed with 26 atoms in its primitive cell. On its own mesh of k-points, that structure's gap is zero in r²SCAN.", "The magnetic order is undecided, since the lowest states are too close to rank with confidence. One of them has a net moment of 0.7 μB per formula unit, and the values are for another.", "This is the lowest state found from seven collinear starts. The list's distances and energies, per Ta, are from rougher runs with fewer k-points, on the structure relaxed from parallel spins. The differences below zero are too small for those runs to tell, and the lowest had no final run."]}, "run_times": {"relaxation_and_ground_state": ["The learned potential PET-MAD, first guess at the structure, which DFT may not use (13 atoms): 10 s on 4 vCPUs (AMD EPYC).", "r²SCAN single point, 8 runs (13 atoms): from 6 s (128 k-points, light settings) to 26 s (5×5×5 k-mesh, spin-polarised, light settings) on 4 vCPUs, summing to 2.3 min.", "r²SCAN single point, 3 runs (26 atoms, 64 k-points, spin-polarised, light settings): 22 to 47 s each on 16 vCPUs (Intel Xeon), summing to 1.9 min.", "r²SCAN relaxation, 2 runs (13 atoms, 6×6×6 k-mesh, spin-polarised, 6 steps): 19 to 20 s each on 16 vCPUs (Intel Xeon).", "r²SCAN single point with band energies (13 atoms, 6×6×6 k-mesh, bands at 45 k-points): 14 s on 4 vCPUs (AMD EPYC).", "r²SCAN single point with density of states (13 atoms, 4×4×4 k-mesh, 8×8×8 k-mesh for the density of states): 10 s on 4 vCPUs (AMD EPYC).", "r²SCAN+SOC single point with density of states (13 atoms, 4×4×4 k-mesh, 8×8×8 k-mesh for the density of states): 20 s on 16 vCPUs (Intel Xeon).", "Together these used 58 vCPU-minutes."]}}